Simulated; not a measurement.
{"formula": "EuRh3Ge7", "space_group": "R-3c", "property": "altermagnetism and spin splitting", "method": {"name": "r²SCAN", "program": "dft", "known_error": "Its classing of a given order agreed with a second analysis for all 137 antiferromagnets in our tests, and r²SCAN overstated the largest splitting by 40% in the one metal that we set against photoemission (Yang et al., arXiv:2405.12575)."}, "notes": ["These values belong to the calculated collinear order, which may well not be the real one, and another order would have others.", "In the calculated order, spins are opposed in all of the Eu–Eu pairs at 5.73 Å and in none at 7.92 Å. The real crystal's pattern can be another.", "The remaining notes are on the crystal's structure and ground state.", "r²SCAN puts Eu's filled 4f levels too high, which narrows the gap of a compound of divalent Eu or closes it, and its volume can be 5% too small. It also binds trivalent Eu too weakly, by about 0.6 eV for each Eu atom beyond its usual error, in our test against measurement.", "r²SCAN can choose the wrong magnetic order in a metal."], "caution": "Some of these results are doubtful; see the notes after them.", "structure": {"cell": {"a": 7.918, "c": 20.688}, "sites": [["Eu", "6b", 0, 0, 0], ["Rh", "18e", 0.3161, 0, 0.25], ["Ge", "6a", 0, 0, 0.25], ["Ge", "36f", 0.0134, 0.2084, 0.1359]], "relaxed_in": "r²SCAN", "starting_structure": "a calculated one from the Materials Project"}, "values": {"is_altermagnet": true, "largest_spin_moment_within_a_sphere_μB": 6.68, "wave_type": "g", "mean_splitting_in_the_top_1_eV_of_filled_states_eV": 0.013, "mean_splitting_in_the_bottom_1_eV_of_empty_states_eV": 0.012, "largest_splitting_in_those_filled_states_eV": 0.101, "largest_spin_polarisation_of_a_current_percent": 0, "is_clearly_below_other_sorts_of_order": false, "best_other_order_less_best_altermagnet_meV_per_magnetic_atom": -0.9}, "ground_state": {"method": "r²SCAN", "program": "dft", "energy_above_hull_meV_per_atom": 25, "magnetic_order": "antiferromagnetic"}, "notes_on_the_results": {"notes": ["It is an altermagnet, of g-wave type. No translation or inversion takes one spin's atoms to the other's, but a twofold rotation does. So the two spins' bands are split, with a sign that changes across four surfaces through Γ. Of the orders that were searched, the best that isn't an altermagnet lies within 4 meV per Eu of it, which is too close to rank. That compares the best order of each sort on the structure and k-points of the search's rougher runs, and so leaves out what each gains by relaxing. An order that alternates from cell to cell is no altermagnet. For each of the 3 distinct ways to double the cell, the one that is most like this order was also run, with no atom moved from this order's own relaxed structure. The lowest of those, which alternates across the (001) planes, lies within 4 meV per Eu of it, which is too close to rank. The energy that is given for the best other order counts the lowest of the doubled cells too.", "The splittings leave out spin–orbit coupling, and are between each band and the same band of the other spin at its k-point. A mean splitting is over a mesh of 251 k-points that is skewed to keep off the planes where symmetry allows no splitting. The largest splitting found in the top 1 eV of the filled states is 0.10 eV, between −0.69 and −0.59 eV from the Fermi level, at a point near k = (0.32, 0.22, 0.27). Bands are paired in order of energy, which understates a splitting where they cross. By its symmetry, a current is unpolarised in every direction. Here k is in the reciprocal axes of the conventional cell."]}, "run_times": {"this_property": ["r²SCAN single point with band energies (22 atoms, 320 k-points, bands at 125 k-points, spin-polarised): 93 s on 16 vCPUs (AMD EPYC).", "r²SCAN single point, 4 runs (spin-polarised): from 21 s (22 atoms, 128 k-points) to 2.0 min (44 atoms, 64 k-points) on 16 vCPUs (AMD EPYC), summing to 4.8 min.", "Together these used 1.7 vCPU-hours."]}}